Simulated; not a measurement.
{"formula": "RhGeO4", "space_group": "Cmmm", "property": "Bader charges", "method": {"name": "r²SCAN, with Bader's analysis of the density", "program": "our DFT code", "known_error": "In our tests on over 100 crystals, our DFT code's and VASP's mean charges of an element differed by 0.01 e in the median, and by about 0.3 e at most, in perchlorates, where our DFT code's match a calculation with all the electrons."}, "notes": ["Sites are numbered by element in the order of the structure's list, and are given only where an element's atoms differ by 0.05 e or more.", "A Bader charge is not an oxidation state: in a salt it's usually smaller, and in an alloy it also counts how the atoms share the space.", "Our own script averages the atoms' charges, and gives any maximum of the density on a bond between two like atoms of a non-metal or metalloid to those atoms.", "Electrons between the atoms, as in an electride, count as an atom's unless the density has a maximum there.", "The remaining notes are on the crystal's structure and ground state.", "Without a U, r²SCAN can turn an insulating oxide or halide with moments into a metal.", "r²SCAN can give a metal moments that are too large, or that the real one lacks, and can choose the wrong order."], "caution": "The crystal's structure or ground state is in some doubt; see the notes after the results.", "values": {"mean_charges_e": {"Rh": 1.71, "Ge": 2.55, "O": -1.07}, "charges_of_unlike_sites_e": {"O1": -0.98, "O2": -1.15}, "mean_basin_volumes_Å3": {"Rh": 10.5, "Ge": 6.3, "O": 10.7}}, "structure": {"cell": {"a": 6.317, "b": 6.34, "c": 2.979}, "sites": [["Rh", "2a", 0, 0, 0], ["Ge", "2c", 0.5, 0, 0.5], ["O", "4h", 0.2008, 0, 0.5], ["O", "4i", 0, 0.3132, 0]], "relaxed_in": "r²SCAN", "starting_structure": "a calculated one from the Open Quantum Materials Database"}, "ground_state": {"method": "r²SCAN", "program": "our DFT code", "energy_above_hull_meV_per_atom": 69, "magnetic_order": "antiferromagnetic"}, "notes_on_the_results": {"notes": ["The remaining notes are on the crystal's structure and ground state.", "Another structure of this formula, one from Alexandria in space group I4_1md, lies 47 meV per atom below the crystal.", "The ground state leaves out spin–orbit coupling, which is strong on Rh, and can change or remove the moments, and with them the order and any gap."]}, "run_times": {"this_property": ["Our DFT code, r²SCAN single point with Bader charges (12 atoms, 720 k-points, spin-polarised): 25 s on 16 vCPUs (Intel Xeon)."]}}